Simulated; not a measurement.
{"formula": "SbAsTeSe2", "space_group": "R3m", "property": "point defect", "of": {"defect": "Sb vacancy"}, "method": {"name": "HSE06 supercell at one k-point, with the atoms held where r²SCAN+rVV10 left them after a search in PBEsol, and corrected for its size", "program": "VASP 6.6.1, with our DFT code for the band gap and the permittivities, and pydefect 0.10.1 for the correction"}, "notes": ["At a charge of −1 or above, the vacancy's holes can bond the anions around it in many ways. So further starting structures brought those anions together, or moved one towards the empty site. The most promising new structures, if any, were also relaxed in r²SCAN+rVV10, and count where it finds them clearly lower. A still lower one isn't ruled out.", "A shallow level's depth isn't the hybrid's own, since the model takes its mass and permittivity from the study in r²SCAN.", "The remaining notes are on the crystal's structure and ground state.", "The ground state's two gaps alone don't show whether spin–orbit coupling has inverted the bands.", "Without spin–orbit coupling, a narrow gap in r²SCAN+rVV10 of a compound of Sb, Te, Hg or Tl can be too wide as well as too narrow.", "With spin–orbit coupling a gap in r²SCAN+rVV10 is usually too narrow, unless the bands are inverted, so it needn't be nearer the real one than the gap without."], "caution": "Some of these results are doubtful; see the notes after them.", "values": {"host_band_gap_eV": 0.48, "stable_charges": [0, -1, -2, -3], "transition_levels": [{"charges": "0/-1", "above_valence_band_eV": 0.0, "below_conduction_band_eV": 0.48, "kind": "shallow acceptor"}, {"charges": "-1/-2", "above_valence_band_eV": 0.0, "below_conduction_band_eV": 0.48, "kind": "shallow acceptor"}, {"charges": "-2/-3", "above_valence_band_eV": 0.0, "below_conduction_band_eV": 0.48, "kind": "shallow acceptor"}]}, "structure": {"cell": {"a": 3.994, "c": 29.117}, "sites": [["Sb", "3a", 0, 0, 0], ["As", "3a", 0, 0, 0.2115], ["Te", "3a", 0, 0, 0.8235], ["Se", "3a", 0, 0, 0.3875], ["Se", "3a", 0, 0, 0.6035]], "relaxed_in": "r²SCAN+rVV10", "starting_structure": "a calculated one, made by putting other elements into a structure from the Materials Project or the Crystallography Open Database and relaxing it with the learned potential PET-OMat"}, "ground_state": {"method": "r²SCAN+rVV10", "program": "our DFT code", "energy_above_hull_meV_per_atom": 6, "magnetic_order": "none"}, "notes_on_the_results": {"notes": ["Charges from +1 to −3 were calculated, in a supercell of 50 atoms whose images lie 10.6 Å apart. There, at one mean-value k-point, away from Γ, VASP relaxed 24 defect structures with PBEsol, and then, with r²SCAN+rVV10, the best at each charge that the defect held. A relaxation stops, often at its first step in the second functional, once it is predicted to gain under 4 meV more in the first or 8 meV in the second, and that gain is counted. One that runs out of steps may have up to 50 meV left. The size correction (after Kumagai and Oba) uses a static permittivity of 20 to over 200 by axis, from our DFT code's perturbation theory with r²SCAN. That functional gives this crystal a direct gap of only 0.30 eV, so the permittivity is a rough one, from a coarse k-mesh that avoids the points of high symmetry.", "VASP then ran HSE06 on two of the defect's structures and on the perfect cell, with the atoms held. Those are the states that were stable in r²SCAN or might become so, and the hybrid hasn't tested any other charge. The valence-band top is the perfect cell's highest level, moved by r²SCAN's step from its k-point to the true top, and the gap of 0.5 eV is HSE06's by our DFT code. These values leave out spin–orbit coupling, which narrows the ground state's gap by 0.13 eV.", "As the Fermi level rises through the gap, the defect's charge goes from 0 to −1, then −2, then −3. (0/−1) is shallow: no deeper state of its hole was found, and a hydrogen-like model with a calculated band mass of 0.25 free-electron masses binds it by under 0.01 eV. (−1/−2) is shallow: no deeper state of its hole was found, and a hydrogen-like model with a calculated band mass of 0.25 free-electron masses binds it by under 0.01 eV. (−2/−3) is shallow: no deeper state of its hole was found, and a hydrogen-like model with a calculated band mass of 0.25 free-electron masses binds it by under 0.01 eV. No positive state was found to be stable in the gap.", "Counting from the valence-band top, the study from r²SCAN+rVV10's energies, in the same gap, has (0/−1) shallow, under 0.01 eV from the valence-band top by a hydrogen-like model; (−1/−2) shallow, under 0.01 eV from the valence-band top by a hydrogen-like model; (−2/−3) shallow, under 0.01 eV from the valence-band top by a hydrogen-like model.", "At a charge of −3, its 6 nearest Se (at first 2.79 to 2.95 Å away) move by under 0.05 Å on average.", "In HSE06 some of the charge is in a band at a charge of −2, so that state is left out.", "These further numbers aren't settled. A state at a charge of −2 isn't counted, since some of the charge is in a band. If it is counted, then by HSE06's own states, at −2 and −3, (−2/−3) lies 0.22 eV inside the valence band. The energy of so spread a hole depends on the cell. At its one k-point, the perfect crystal's highest filled level lies 0.18 eV below the valence-band top, and the hole gains up to 0.10 eV by exchange with itself."], "on_the_method": {"known_error": "This sort of defect wasn't checked systematically, but donors' levels deeper than 0.1 eV were 0.3 eV from measured ones on average, and anion vacancies' 0.5 eV."}}, "run_times": {"this_property": ["Our DFT code, r²SCAN single point, 2 runs (5 atoms): 6 s (100 k-points) and 8 s (392 k-points) on 4 vCPUs (AMD EPYC).", "Our DFT code, r²SCAN single point with band energies, 3 runs (5 atoms, 200 k-points): from 6 s (bands at 3 k-points) to 18 s (bands at 104 k-points) on 4 vCPUs (AMD EPYC), summing to 32 s.", "Our DFT code, HSE06 single point with band energies (5 atoms, 121 k-points, bands at 6 k-points): 71 s on 16 vCPUs (Intel Xeon).", "Our DFT code, r²SCAN single point with band energies (5 atoms, 169 k-points, bands at 4 k-points): 5 s on 4 vCPUs (AMD EPYC 9R45).", "Our DFT code, r²SCAN DFPT permittivity and Born charges with their ground state (5 atoms, 100 k-points): 3.9 min on 4 vCPUs (AMD EPYC 9R45).", "Our DFT code, r²SCAN DFPT Γ-point phonons with their ground state (5 atoms, 100 k-points): 17 min on 4 vCPUs (Intel Xeon Platinum 8375C).", "pydefect, finite-size charge corrections, 26 runs: 2 to 4 s each on 4 vCPUs, summing to 74 s.", "Its runs, timed or not, include those on the perfect crystal, and the semilocal search for the defect's structures."]}}